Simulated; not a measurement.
{"formula": "Ti3BBi", "space_group": "Cmcm", "property": "electric field gradients and quadrupole couplings", "method": {"name": "r²SCAN", "program": "dft", "known_error": "In our tests on 74 crystals, 83 quadrupole couplings of various elements lay typically 10% from the measured ones, and within 25% four times in five, though small ones can be far off."}, "notes": ["The gradients are for atoms at rest. Vzz is the tensor's principal value of largest size. A coupling is the size of eQVzz/h, for the isotope's tabulated quadrupole moment Q (Stone, IAEA, INDC(NDS)-0833, 2021, and for Bi arXiv:2503.19488). A site's number counts its element's sites in the structure's order. The gradients are calculated with harder PAW data than usual, which can change the gradients at elements other than Bi by about a tenth.", "Spin–orbit coupling is left out, which can move the gradients at and beside Bi. In our tests it moved some heavy elements' by next to nothing, and Bi's in Bi₂Se₃ by over half."], "caution": "Some of these results are doubtful; see the notes after them.", "structure": {"cell": {"a": 3.418, "b": 11.223, "c": 8.701}, "sites": [["Ti", "4c", 0, 0.0333, 0.25], ["Ti", "8f", 0, 0.3783, 0.0431], ["B", "4a", 0, 0, 0], ["Bi", "4c", 0, 0.747, 0.25]], "relaxed_in": "r²SCAN", "starting_structure": "a calculated one from the Open Quantum Materials Database"}, "values": {"sites": {"Ti1": {"Vzz_1e21_V_per_m2": -9.44, "asymmetry": 0.73, "isotope": "49Ti", "quadrupole_coupling_size_MHz": 56.4, "highest_NQR_line_MHz": 11.4}, "Ti2": {"Vzz_1e21_V_per_m2": 3.36, "asymmetry": 0.19, "isotope": "49Ti", "quadrupole_coupling_size_MHz": 20.0, "highest_NQR_line_MHz": 4.28}, "B": {"Vzz_1e21_V_per_m2": 0.23, "asymmetry": 0.01, "isotope": "11B", "quadrupole_coupling_size_MHz": 0.229, "highest_NQR_line_MHz": 0.114}, "Bi": {"Vzz_1e21_V_per_m2": -24.3, "asymmetry": 0.9, "Vzz_axis": "along c", "isotope": "209Bi", "quadrupole_coupling_size_MHz": 247, "highest_NQR_line_MHz": 38.4}}}, "ground_state": {"method": "r²SCAN", "program": "dft", "energy_above_hull_meV_per_atom": 88, "magnetic_order": "none"}, "notes_on_the_results": {"notes": ["By Löwdin's projections, Bi's p orbital along the axis of Vzz holds 1.35 electrons, and the two across it 1.22 each on average. These counts move charge from anions to cations, so they compare only between sites with like neighbours, and to about 0.03 electron. In our tests an imbalance of under 0.2 electron followed the gradient poorly.", "At Ti1, Ti2 and B, a coarser mesh of k-points may change the gradient by up to a quarter, or by 0.04 × 10²¹ V/m² where it is small.", "Where the asymmetry is near 1, Vzz's sign and axis say little."]}, "run_times": {"this_property": ["r²SCAN single point with electric field gradients, 2 runs (10 atoms, 800 eV cutoff): 25 s (1,176 k-points) and 68 s (2,304 k-points) on 16 vCPUs (AMD EPYC).", "r²SCAN single point (10 atoms, 576 k-points): 25 s on 4 vCPUs (AMD EPYC).", "Together these used 26 vCPU-minutes."]}}